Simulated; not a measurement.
{"formula": "Sc3Ni2Al", "space_group": "Fd-3m", "property": "electric field gradients and quadrupole couplings", "method": {"name": "r²SCAN", "program": "our DFT code", "known_error": "In our tests on 74 crystals, 83 quadrupole couplings of various elements lay typically 10% from the measured ones, and within 25% four times in five, though small ones can be far off."}, "notes": ["The gradients are for atoms at rest. Vzz is the tensor's principal value of largest size. A coupling is the size of eQVzz/h, for the isotope's tabulated quadrupole moment Q (Stone, IAEA, INDC(NDS)-0833, 2021).", "The gradient at Ni is less sure than the known error says. In our repeats of gradients over 0.3 × 10²¹ V/m² that passed our other checks, our DFT code's and VASP's sizes differed by over a quarter at 17 of 48 sites of Ni and 12 of 44 of Ir, against 4% of all others."], "caution": "Some of these results are doubtful; see the notes after them.", "values": {"sites": {"Sc": {"Vzz_1e21_V_per_m2": 3.22, "asymmetry": 0.69, "isotope": "45Sc", "quadrupole_coupling_size_MHz": 17.1, "highest_NQR_line_MHz": 3.49}, "Ni": {"Vzz_1e21_V_per_m2": 0.74, "asymmetry": 0.0, "isotope": "61Ni", "quadrupole_coupling_size_MHz": 2.88, "highest_NQR_line_MHz": 1.44}, "Al": {"Vzz_1e21_V_per_m2": -1.61, "asymmetry": 0.0, "Vzz_axis": "along ⟨111⟩", "isotope": "27Al", "quadrupole_coupling_size_MHz": 5.69, "highest_NQR_line_MHz": 1.71}}}, "structure": {"origin_choice": 2, "cell": {"a": 11.719}, "sites": [["Sc", "48f", 0.4293, 0.125, 0.125], ["Ni", "32e", 0.2064, 0.2064, 0.2064], ["Al", "16c", 0, 0, 0]], "relaxed_in": "r²SCAN", "starting_structure": "a guess, made by putting other elements into another crystal's structure, and relaxing or resizing it with learned potentials"}, "ground_state": {"method": "r²SCAN", "program": "our DFT code", "energy_above_hull_meV_per_atom": 5, "magnetic_order": "none"}, "notes_on_the_results": {"notes": ["Among the atoms of Al, Vzz lies along 4 different directions.", "By Löwdin's projections, Al's p orbital along the axis of Vzz holds 0.98 electrons, and the two across it 0.92 each on average. These counts move charge from anions to cations, so they compare only between sites with like neighbours, and to about 0.03 electron. In our tests an imbalance of under 0.2 electron followed the gradient poorly.", "At Sc and Ni, a coarser mesh of k-points may change the gradient by up to a quarter, or by 0.04 × 10²¹ V/m² where it is small.", "The remaining notes are on the crystal's structure and ground state.", "Learned potentials relaxed some other structures of this formula and put them higher, and DFT didn't calculate them, so one may still be lower."]}, "run_times": {"this_property": ["Our DFT code, r²SCAN single point with electric field gradients (24 atoms, 8×8×8 k-mesh): 15 s on 16 vCPUs (AMD EPYC).", "Our DFT code, r²SCAN single point with electric field gradients (24 atoms, 6×6×6 k-mesh): 28 s on 4 vCPUs (AMD EPYC).", "Our DFT code, r²SCAN single point (24 atoms, 6×6×6 k-mesh): 41 s on 4 vCPUs (AMD EPYC).", "Together these used 8.6 vCPU-minutes."]}}